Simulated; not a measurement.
{"molecule": "Ir(Me-amd)2", "what": "The cross section and rate for the ionisation of bis(N,N'-dimethylacetamidinato)iridium by electrons, with its polarisability, in the gas", "formula": "C8H18IrN4", "ligands": {"Me-amd": "N,N'-dimethylacetamidinato"}, "about": "Each species is calculated as one molecule in vacuum, in its lowest form found. Molecules are chosen to fill series, and some have never been made.", "series": ["The ions of M(Me-amd)2, in the gas", "The ions of IrX2, in the gas"], "method": {"structure": "The lowest form found of the neutral, a doublet, from starts that the learned potential OrbMol-v2 proposed. It was relaxed in ωB97X-D3(BJ), in PySCF.", "cross_section": "The binary-encounter-Bethe (BEB) model of Kim and Rudd (Phys. Rev. A 50, 3954), a formula with no fitted constant, on the binding and kinetic energies of Hartree–Fock orbitals from PySCF 2.15.1. Those are in def2-TZVP. The level with the largest share (95%) of the orbital that ωB97X-D3(BJ)'s ion lacks is moved to ωB97M-V's vertical ionisation energy, as is any that lies above that, and the others keep Hartree–Fock's energies, which are often too deep. The rates depend strongly on those levels, so they're rougher than the peak. It's the total over all the ions that a collision gives, but leaves out excitation followed by autoionisation. Orbitals of like energies are listed together. Atoms beyond Ne have that basis uncontracted, and SBKJC core potentials, after Huo and Kim (Chem. Phys. Lett. 319, 576). Ionisation from those cores is left out.", "on_G₀W₀'s_levels": "The same sum, on ωB97X-D3(BJ)'s orbitals in that basis, with their binding energies from PySCF's G₀W₀ (density-fitted, by analytic continuation), and with no level moved. Each estimates a band of the photoelectron spectrum, without spin–orbit coupling, though beyond about 20 eV a real band often breaks up into satellites. Levels that DFT puts deeper than 40 eV only keep DFT's energies, and are marked so. A level's make-up is Löwdin's, in the free atoms' orbitals. Each spin has levels of its own, which only roughly stand for the ion's multiplets.", "dipole_and_polarisability": "ωB97M-V without its VV10 term, in PySCF, with all electrons in x2c-TZVPPall and diffuse functions. The polarisability is the electronic part alone, from the dipole in small static fields."}, "checks_against_measurements": ["On 1 measured peak cross section of a transition metal's compound, BEB on Hartree–Fock's levels is off by 0.30 Å² (2.0%), but that is too few to judge. BEB on G₀W₀'s levels is off by 9.7%.", "The rates, and the cross sections away from the peak, aren't checked.", "On 23 measured first photoelectron bands of transition metals' compounds (mostly closed shells), G₀W₀ is off by a mean of 0.25 eV (2.6%) and at most 0.7 eV, which passes the limit of 5% that was set beforehand. Their deeper levels aren't checked.", "On 16 measured polarisabilities (of hydrides, halides, three metallocenes and OsO4), ωB97M-V is off by a mean of 0.31 Å³ (3.6%), which passes the limit of 6% that was set beforehand, as do its trends. It had no case like this one, so this counts as unchecked."], "vertical_ionisation_energy_eV": {"ωB97M-V": 6.11, "PBE0-D3(BJ)": 6.01, "r²SCAN-D4": 5.94, "B2GP-PLYP-D3(BJ)": 6.13}, "Hartree–Fock_orbitals_[binding_eV,kinetic_eV,electrons]": [[7.5, 45.1, 1], [7.6, 53.5, 1], [7.7, 58.4, 1, "moved to the ionisation energy"], [8.1, 44.9, 1], [8.4, 59.3, 1], [8.5, 45.2, 3], [9.6, 61.8, 1], [10.2, 62.3, 1], [10.8, 48.3, 2], [11.5, 46.5, 2], [11.6, 53.6, 1], [12.4, 33.9, 2], [12.8, 41.7, 2], [13.1, 35.0, 2], [13.4, 37.9, 2], [14.5, 38.7, 2], [14.6, 44.1, 2], [14.9, 30.6, 4], [15.3, 27.6, 7], [15.5, 26.7, 1], [15.6, 28.5, 4], [16.8, 27.0, 4], [17.4, 36.5, 2], [17.7, 32.9, 4], [18.0, 36.9, 2], [19.1, 42.4, 2], [19.5, 40.7, 2], [23.6, 42.0, 4], [25.9, 37.8, 4], [27.1, 38.4, 4], [30.9, 50.2, 4], [34.3, 49.5, 4], [63.3, 60.6, 2], [65.3, 60.0, 3], [66.3, 60.2, 1], [112.3, 45.7, 2], [306.3, 436.0, 16], [422.4, 601.8, 8]], "BEB_cross_section_Å²": {"8 eV": 0.341, "10 eV": 1.62, "12 eV": 3.28, "15 eV": 6.37, "20 eV": 13.5, "30 eV": 24.3, "50 eV": 33.5, "70 eV": 35.6, "100 eV": 34.8, "200 eV": 27.9, "500 eV": 16.5, "1000 eV": 10.0}, "its_peak": {"eV": 76, "Å²": 35.6}, "BEB_rate_coefficient_for_Maxwellian_electrons_m³_per_s": {"kT = 2 eV": {"value": 2e-15, "with_the_methods'_highest_and_lowest_ionisation_energies": [2e-15, 2e-15]}, "kT = 3 eV": {"value": 1.1e-14, "with_the_methods'_highest_and_lowest_ionisation_energies": [1.1e-14, 1.1e-14]}, "kT = 5 eV": {"value": 5.5e-14, "with_the_methods'_highest_and_lowest_ionisation_energies": [5.5e-14, 5.6e-14]}, "kT = 10 eV": {"value": 2.6e-13, "with_the_methods'_highest_and_lowest_ionisation_energies": [2.6e-13, 2.6e-13]}}, "on_G₀W₀'s_levels": {"G₀W₀_levels_[binding_eV,kinetic_eV,electrons,make-up]": [[6.0, 57.6, 1, "78% Ir 5d"], [6.2, 57.9, 1, "56% N 2p, 35% Ir 5d"], [6.3, 44.6, 1, "72% Ir 5d, 25% Ir 6s"], [6.4, 58.4, 1, "78% Ir 5d"], [6.8, 46.2, 1, "74% Ir 5d, 23% Ir 6s"], [7.1, 59.9, 1, "93% Ir 5d"], [7.3, 47.1, 1, "86% N 2p"], [7.6, 59.8, 1, "92% Ir 5d"], [7.7, 47.5, 1, "85% N 2p"], [8.0, 44.8, 1, "70% N 2p"], [9.0, 49.9, 1, "60% Ir 5d, 29% N 2p"], [9.6, 50.0, 2, "63% N 2p"], [10.2, 48.1, 2, "65% N 2p"], [11.3, 34.7, 2, "42% C 2p, 35% N 2p"], [11.4, 42.2, 2, "36% N 2p, 32% C 2p"], [11.7, 34.8, 2, "38% C 2p, 26% N 2p"], [12.4, 38.2, 2, "36% C 2p, 26% H 1s"], [13.4, 40.8, 4, "46% C 2p, 29% N 2p"], [13.6, 38.5, 1, "49% C 2p, 25% H 1s"], [13.8, 32.3, 3, "53% C 2p, 33% H 1s"], [14.3, 28.5, 11, "57% C 2p, 31% H 1s"], [14.5, 27.6, 1, "53% C 2p, 29% H 1s"], [15.2, 27.4, 4, "54% C 2p, 22% N 2p"], [15.8, 36.8, 2, "54% C 2p, 23% N 2p"], [16.1, 33.1, 4, "46% C 2p, 28% N 2p"], [16.2, 37.3, 2, "42% C 2p, 28% N 2p"], [17.1, 42.3, 4, "35% C 2p, 20% N 2p"], [20.8, 43.6, 4, "30% C 2s, 30% H 1s"], [22.8, 38.6, 4, "39% C 2s, 26% H 1s"], [23.6, 39.7, 4, "51% C 2s, 26% H 1s"], [26.2, 50.9, 4, "44% N 2s, 23% C 2p"], [28.8, 50.3, 4, "42% N 2s, 32% C 2s"], [57.4, 60.9, 3, "100% Ir 5p", "DFT's"], [58.2, 60.4, 3, "98% Ir 5p", "DFT's"], [101.0, 46.8, 2, "98% Ir 5s", "DFT's"], [280.2, 435.5, 16, "99% C 1s", "DFT's"], [391.6, 601.3, 8, "100% N 1s", "DFT's"]], "BEB_cross_section_Å²": {"8 eV": 1.38, "10 eV": 3.73, "12 eV": 6.33, "15 eV": 10.9, "20 eV": 19.9, "30 eV": 32.2, "50 eV": 41.8, "70 eV": 43.4, "100 eV": 41.8, "200 eV": 32.9, "500 eV": 19.2, "1000 eV": 11.6}, "its_peak": {"eV": 70, "Å²": 43.4}, "BEB_rate_coefficient_for_Maxwellian_electrons_m³_per_s": {"kT = 2 eV": 4.3e-15, "kT = 3 eV": 2e-14, "kT = 5 eV": 8.8e-14, "kT = 10 eV": 3.6e-13}, "agreement": "Its first level, at 5.97 eV, is 3% below ωB97M-V's vertical ionisation energy without its spin–orbit shift. Its peak is 22% above that on Hartree–Fock's levels, and its rate at kT = 3 eV is 85% above theirs."}, "in_ωB97M-V": {"dipole_moment_D": 0.08, "mean_polarisability_Å³": 26.8}, "atoms_in_ωB97X-D3(BJ)_Å": "Ir 0.000 0.000 0.000; C 2.434 -2.129 0.462; N 1.827 -0.895 0.031; C 2.455 0.108 -0.576; C 3.915 0.163 -0.930; N 1.551 1.048 -0.814; C 1.784 2.307 -1.469; H 1.670 -2.738 0.965; H 2.829 -2.724 -0.382; H 3.256 -1.967 1.183; H 4.391 1.050 -0.485; H 4.439 -0.730 -0.567; H 4.046 0.223 -2.022; H 2.846 2.454 -1.726; H 1.473 3.144 -0.821; H 1.199 2.376 -2.403; C -1.789 -2.319 1.444; N -1.552 -1.050 0.810; C -2.458 -0.115 0.561; C -3.924 -0.186 0.884; N -1.827 0.894 -0.032; C -2.440 2.115 -0.491; H -1.192 -2.411 2.368; H -2.849 -2.461 1.711; H -1.495 -3.147 0.777; H -4.431 0.747 0.604; H -4.079 -0.355 1.960; H -4.401 -1.016 0.340; H -2.952 2.663 0.320; H -1.655 2.773 -0.889; H -3.170 1.943 -1.304", "run_times": ["ωB97X-D3(BJ) relaxations of a neutral species, with its vibrations, and its single points in four functionals and with spin–orbit coupling, and its ions at that structure, its Hartree–Fock orbitals and its dipole in small fields, in PySCF (31 atoms): 7,877 s on 16 vCPUs (AMD EPYC).", "ωB97X-D3(BJ) single points of a neutral and its cation, with the neutral's Hartree–Fock orbitals and G0W0 levels, in PySCF (31 atoms): 1,340 s on 32 vCPUs (AMD EPYC)."]}